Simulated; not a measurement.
{"formula": "Cu2CdGeTe3S", "space_group": "Cm", "property": "point defect", "of": {"defect": "In on Cd's site"}, "method": {"name": "r²SCAN+rVV10 supercell at one k-point, searched from several starting structures in PBEsol, corrected for its size, and set against HSE06's band edges", "program": "VASP 6.6.1, with our DFT code for the band edges and the permittivity, and pydefect 0.10.1 for the correction", "known_error": "Twenty donors' levels were 0.15 eV from measured ones on average, but the seven deeper than 0.1 eV were 0.4 off and the worst 1.4; formation energies were 0.5 eV off for Schottky and Frenkel pairs, nearly all in halides, and a like calculation of neutral oxygen vacancies was 0.8 eV off."}, "notes": ["Charges from +1 to −1 were calculated, in a supercell of 48 atoms whose images lie 11.0 Å apart. There, at one mean-value k-point, away from Γ, VASP relaxed eleven defect structures with PBEsol, and then, with r²SCAN+rVV10, the best at each charge that the defect held. A relaxation stops, often at its first step in the second functional, once it is predicted to gain under 4 meV more in the first or 8 meV in the second, and that gain is counted. One that runs out of steps may have up to 50 meV left. The size correction (after Kumagai and Oba) uses a static permittivity of 12.4 to 13.9 by axis, from our DFT code's perturbation theory with r²SCAN. That functional gives this crystal a direct gap of only 0.28 eV, so the permittivity is a rough one, from a coarse k-mesh that avoids the points of high symmetry.", "Only the nearest neighbours are listed, so longer bonds may be left out.", "The remaining notes are on the crystal's structure and ground state.", "The ground state's two gaps alone don't show whether spin–orbit coupling has inverted the bands.", "r²SCAN+rVV10 puts Cu's and Ag's filled d levels too high, so such a compound's gap is typically 0.6 to 1.1 eV too narrow, and can close."], "caution": "Some of these results are doubtful; see the notes after them.", "structure": {"cell": {"a": 8.445, "b": 8.477, "c": 7.086, "beta": 125.56}, "sites": [["Cu", "4b", 0, 0.2242, 0], ["Cd", "2a", 0.4713, 0, 0.4572], ["Ge", "2a", 0.0076, 0, 0.4664], ["Te", "2a", 0.6253, 0, 0.1921], ["Te", "4b", 0.1309, 0.2377, 0.7524], ["S", "2a", 0.0962, 0, 0.2144]], "relaxed_in": "r²SCAN+rVV10", "starting_structure": "a calculated one from the Open Quantum Materials Database"}, "values": {"host_band_gap_eV": 0.76, "stable_charges": [1, 0], "transition_levels": [{"charges": "+1/0", "above_valence_band_eV": 0.74, "below_conduction_band_eV": 0.02, "kind": "shallow donor"}], "formation_energy_with_fermi_level_at_valence_band_top_eV": {"+1": -0.07, "0": 0.67, "-1": 2.04}, "formation_energy_with_fermi_level_in_mid_gap_eV": 0.31, "growth_for_these_energies": {"favours_the_defect": "most", "chemical_potentials_from_elements_at_0_K_eV": {"In": -0.93, "Cd": -0.9}, "in_equilibrium_with": ["the phases into which the crystal would decompose, in its place", "elemental Ge", "solid CdTe from the Materials Project", "solid GeTe from Alexandria", "solid CdIn₂Te₄ from the Materials Project"]}}, "ground_state": {"method": "r²SCAN+rVV10", "program": "our DFT code", "energy_above_hull_meV_per_atom": 34, "magnetic_order": "none"}, "notes_on_the_results": {"notes": ["Aligned by the mean electrostatic potential, HSE06's valence-band top lies 0.43 eV below r²SCAN+rVV10's, and its conduction-band bottom 0.12 eV above r²SCAN+rVV10's, whose gap is 0.21 eV with the supercell's settings. These values leave out spin–orbit coupling, which narrows the ground state's gap by 0.08 eV. Unless it is said below, a deep level stays put while those edges move, so its depth changes by that edge's shift.", "The level (+1/0) is shallow: no deeper state of its electron was found by a search that began in PBEsol, and a hydrogen-like model with a calculated band mass of 0.23 free-electron masses binds it by roughly 0.018 eV. No negative state was found to be stable in the gap (though the crossing (+1/−1) lies only 0.29 eV inside the conduction band).", "At a charge of +1, it has 1 S at 2.56 Å and 3 Te at 2.78 to 2.82 Å, where Cd had 1 S at 2.58 Å and 3 Te at 2.80 to 2.84 Å.", "At a charge of −1 it or the atoms near it can rearrange, but the best such structure that was found misses being stable by 0.61 eV where it comes nearest: it has 1 S at 2.80 Å, 3 Te at 2.97 to 3.20 Å and 1 Cu at 3.09 Å, where Cd had 1 S at 2.58 Å and 3 Te at 2.80 to 2.84 Å, and lies 0.8 Å off the site, and one S atom has moved 0.8 Å away from the defect's site.", "These energies put the crystal 34 meV per atom above its competing phases of other formulas, so it is taken as level with them, which narrows the chemical potentials' range or fixes them.", "With the Fermi level less than 0.07 eV above the valence-band top its energy is below zero, so it would form until it had pushed the Fermi level back."]}, "run_times": {"this_property": ["Our DFT code, r²SCAN single point, 2 runs (8 atoms): 8 s (48 k-points) and 20 s (200 k-points) on 4 vCPUs (AMD EPYC).", "Our DFT code, r²SCAN single point with band energies (8 atoms, 120 k-points, bands at 172 k-points): 15 s on 16 vCPUs (AMD EPYC).", "Our DFT code, r²SCAN single point with band energies, 2 runs (8 atoms): 13 s (120 k-points, bands at 10 k-points) and 16 s (100 k-points, bands at 4 k-points) on 4 vCPUs.", "Our DFT code, HSE06 single point with band energies, 2 runs (8 atoms, 75 k-points): 62 s (bands at 3 k-points) and 2.4 min (bands at 5 k-points) on 16 vCPUs.", "Our DFT code, HSE06 single point (8 atoms, 75 k-points): 70 s on 16 vCPUs (AMD EPYC).", "Our DFT code, r²SCAN DFPT permittivity and Born charges with their ground state (8 atoms, 45 k-points): 10 min on 4 vCPUs (Intel Xeon 6975P-C).", "Our DFT code, r²SCAN DFPT Γ-point phonons with their ground state (8 atoms, 45 k-points): 47 min on 4 vCPUs (Intel Xeon 6975P-C).", "pydefect, finite-size charge corrections, 10 runs: 2 to 3 s each on 4 vCPUs (AMD EPYC), summing to 27 s.", "Its runs, timed or not, include those on the perfect crystal, and any on an element, but not those behind its hull of competing phases."]}}